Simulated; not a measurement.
{"formula": "Mn2IrGa", "space_group": "P4/mmm", "property": "plasma frequency and Fermi velocity", "method": {"name": "r²SCAN", "program": "The DFT code and BoltzTraP2 26.3.1", "known_error": "In our tests on 28 metals, its plasma frequencies missed the measured ones by 13% in the median and were mostly too high, most of all in the magnets Fe and FeSn, at 1.7 and 2.6 times the measured."}, "notes": ["BoltzTraP2 interpolated the bands from 405 irreducible k-points. The sums over the Fermi surface are at 300 K, without spin–orbit coupling. The plasma frequency is Drude's, unscreened. All electrons are taken to have one mean free path λ, which isn't calculated. Correlations that make electrons heavier are left out.", "These are the figures of the magnetic order that is given, and can change much with that order.", "The remaining notes are on the crystal's structure and ground state.", "r²SCAN can give a metal moments that are too large, or that the real one lacks, and can choose the wrong order.", "r²SCAN's large moments on Mn made several metals' volumes over 5% too large in our tests."], "structure": {"cell": {"a": 3.759, "c": 3.963}, "sites": [["Mn", "2e", 0, 0.5, 0.5], ["Ir", "1a", 0, 0, 0], ["Ga", "1c", 0.5, 0.5, 0]], "relaxed_in": "r²SCAN", "starting_structure": "a calculated one from the Alexandria database"}, "values": {"plasma_frequency_eV": 4.07, "rms_fermi_velocity_1e5_m_per_s": 4.25, "resistivity_times_mean_free_path_1e-16_ohm_m2": 13.9, "lowest_plasma_frequency_eV": 3.26, "highest_plasma_frequency_eV": 4.42, "resistivity_times_mean_free_path_along_best_axis_1e-16_ohm_m2": 12.5, "resistivity_times_mean_free_path_along_worst_axis_1e-16_ohm_m2": 18.0}, "ground_state": {"method": "r²SCAN", "program": "dft", "energy_above_hull_meV_per_atom": 0, "magnetic_order": "antiferromagnetic"}, "notes_on_the_results": {"notes": ["The plasma frequency is 4.42 eV in the ab plane and 3.26 along c, with a root mean square of 4.07. On their own k-mesh, these sums have 0.49 states per eV and atom at the Fermi level.", "The resistivity times λ is 12.5 × 10⁻¹⁶ Ω m² in the ab plane and 18.0 along c, with a harmonic mean of 13.9."]}, "run_times": {"this_property": ["r²SCAN single point with band energies, 5 runs (8 atoms, 784 k-points, spin-polarised): from 8 s (bands at 75 k-points) to 38 s (bands at 320 k-points) on 16 vCPUs, summing to 1.8 min.", "BoltzTraP2, band interpolation and Boltzmann transport, 3 runs (8 atoms, 10 bands): from 9 s (75 irreducible k-points) to 12 s (405 irreducible k-points) on 4 vCPUs (AMD EPYC), summing to 31 s.", "Together these used 30 vCPU-minutes."]}}